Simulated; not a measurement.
{"formula": "Nb4MoSb4", "space_group": "I4/m", "property": "plasma frequency and Fermi velocity", "method": {"name": "r²SCAN", "program": "The DFT code and BoltzTraP2 26.3.1", "known_error": "In our tests on 28 metals, its plasma frequencies missed the measured ones by 13% in the median and were mostly too high, most of all in the magnets Fe and FeSn, at 1.7 and 2.6 times the measured."}, "notes": ["BoltzTraP2 interpolated the bands from 404 irreducible k-points. The sums over the Fermi surface are at 300 K, without spin–orbit coupling. The plasma frequency is Drude's, unscreened. All electrons are taken to have one mean free path λ, which isn't calculated. Correlations that make electrons heavier are left out."], "values": {"plasma_frequency_eV": 2.38, "rms_fermi_velocity_1e5_m_per_s": 3.27, "resistivity_times_mean_free_path_1e-16_ohm_m2": 31.0, "lowest_plasma_frequency_eV": 1.64, "highest_plasma_frequency_eV": 2.67, "resistivity_times_mean_free_path_along_best_axis_1e-16_ohm_m2": 25.0, "resistivity_times_mean_free_path_along_worst_axis_1e-16_ohm_m2": 59.5}, "structure": {"cell": {"a": 10.282, "c": 3.618}, "sites": [["Nb", "8h", 0.3155, 0.3795, 0], ["Mo", "2a", 0, 0, 0], ["Sb", "8h", 0.057, 0.2909, 0]], "relaxed_in": "r²SCAN", "starting_structure": "a calculated one, made by putting other elements into a structure from the Materials Project or the Crystallography Open Database and relaxing it with the learned potential PET-OMat"}, "ground_state": {"method": "r²SCAN", "program": "dft", "energy_above_hull_meV_per_atom": 11, "magnetic_order": "none"}, "notes_on_the_results": {"notes": ["The plasma frequency is 2.67 eV in the ab plane and 1.64 along c, with a root mean square of 2.38. On their own k-mesh, these sums have 0.43 states per eV and atom at the Fermi level.", "The resistivity times λ is 25.0 × 10⁻¹⁶ Ω m² in the ab plane and 59.5 along c, with a harmonic mean of 31.0."]}, "run_times": {"this_property": ["r²SCAN single point with band energies (9 atoms, 324 k-points, bands at 56 k-points): 20 s on 4 vCPUs (AMD EPYC).", "r²SCAN single point with band energies, 4 runs (9 atoms, 324 k-points): from 10 s (bands at 181 k-points) to 21 s (bands at 320 k-points) on 16 vCPUs (AMD EPYC), summing to 64 s.", "BoltzTraP2, band interpolation and Boltzmann transport, 3 runs (9 atoms, 5 bands): from 4 s (56 irreducible k-points) to 4 s (404 irreducible k-points) on 4 vCPUs (AMD EPYC), summing to 12 s.", "Together these used 19 vCPU-minutes."]}}